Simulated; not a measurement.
{"formula": "HfVB4", "space_group": "P6/mmm", "property": "relaxed structure and formation energy", "method": {"name": "r²SCAN", "program": "dft", "known_error": "On alloys and other crystals with few anions or none in our tests, it missed measured formation enthalpies by 0.05 eV per atom and volumes by 1.5% on average. Its competing phases and elements may have used any of our builds. Put on one zero, their energies agreed within 0.13 meV per atom in nine of ten, but about one magnetic run in fifty ended in another state."}, "notes": ["A learned potential took the relaxation's first steps, and DFT finished it. No distortion of lower symmetry was looked for, except any that an order of spins or orbitals brings, so the crystal may be unstable against one.", "The values with spin–orbit coupling rest on a further run, with no atom moved. All the others leave it out.", "The hull is built from a list of measured and predicted phases of these elements, in the same method. Most of those were relaxed by a learned potential and then loosely by DFT, which in a few left the potential's cell as it was.", "In our tests the cohesive energies of 22 transition metals missed by 0.4 eV per atom on average, and a compound carries its elements' errors in proportion.", "The states at the Fermi level are averaged over about 0.1 eV.", "The formation energy is relative to hcp Hf, bcc V and α-rhombohedral B."], "caution": "Some of these results are doubtful; see the notes after them.", "structure": {"cell": {"a": 3.065, "c": 6.5}, "sites": [["Hf", "1a", 0, 0, 0], ["V", "1b", 0, 0, 0.5], ["B", "4h", "1/3", "2/3", 0.2692]], "relaxed_in": "r²SCAN", "before_relaxation": {"source": "a calculated one, made by putting other elements into a structure from the Materials Project or the Crystallography Open Database and relaxing it with the learned potential PET-OMat", "space_group": "P6/mmm", "cell": {"a": 3.072, "c": 6.527}, "sites": [["Hf", "1a", 0, 0, 0], ["V", "1b", 0, 0, 0.5], ["B", "4h", "1/3", "2/3", 0.2679]]}}, "values": {"formation_energy_eV_per_atom": -0.881, "energy_above_hull_meV_per_atom": 41, "cohesive_energy_eV_per_atom": 6.85, "band_gap_eV": 0.0, "states_at_fermi_level_per_eV_per_atom": 0.3, "unenhanced_sommerfeld_coefficient_mJ_per_K2_per_mol_of_atoms": 0.71, "density_g_per_cm3": 8.56, "volume_Å3_per_atom": 8.81, "magnetic_order": "none", "list_of_orders": [{"order": "spins opposed in 2/3 of the V–V pairs at 3.07 Å (0.4 μB on V)", "energy_meV_per_magnetic_atom": -2.6}, {"order": "no moments", "energy_meV_per_magnetic_atom": 0}], "formation_energy_with_spin_orbit_eV_per_atom": -0.881, "band_gap_with_spin_orbit_eV": 0.0, "states_at_fermi_level_with_spin_orbit_per_eV_per_atom": 0.3, "dimensions_of_bonding": 3, "is_polar": false, "nearest_neighbours_Å": {"B–B": 1.77, "V–B": 2.32, "Hf–B": 2.49}, "neighbours": {"Hf": "12 B at 2.49 Å, 6 Hf at 3.06 Å and 2 V at 3.25 Å", "V": "12 B at 2.32 Å, 6 V at 3.06 Å and 2 Hf at 3.25 Å", "B": "3 B at 1.77 Å, 3 V at 2.32 Å and 3 Hf at 2.49 Å"}, "lowest_mixture_of_other_formulas": [{"formula": "HfB2", "space_group": "P6/mmm", "share_of_atoms": 0.5, "formation_energy_eV_per_atom": -1.07, "structure_is_from": "the Materials Project"}, {"formula": "VB2", "space_group": "P6/mmm", "share_of_atoms": 0.5, "formation_energy_eV_per_atom": -0.774, "structure_is_from": "the Materials Project"}], "energy_above_that_mixture_meV_per_atom": 41}, "notes_on_the_results": {"notes": ["Learned potentials relaxed some other structures of this formula and put them higher, and DFT didn't calculate them, so one may still be lower. The nearest is in space group Immm, and is estimated to lie about 40 meV per atom higher.", "The relaxed crystal is itself among the listed phases, one built by analogy with a form of HfTaB₄.", "This is the lowest state found from six collinear starts. The list's distances and energies, per V, are from rougher runs with fewer k-points, on the structure relaxed from parallel spins. With the two compared states relaxed and with the full k-points, none of them keeps its moments."]}, "run_times": {"relaxation_and_ground_state": ["The learned potential PET-OMat, first guess at the structure, which DFT may not use (6 atoms): 13 s on 4 vCPUs (Intel Xeon).", "r²SCAN single point, 7 runs: from 4 s (6 atoms, 2,048 k-points) to 10 s (12 atoms, 432 k-points, spin-polarised, light settings) on 4 vCPUs (AMD EPYC), summing to 47 s.", "r²SCAN single point, 4 runs (12 atoms, spin-polarised): from 8 s (432 k-points, light settings) to 21 s (1,024 k-points) on 16 vCPUs (AMD EPYC), summing to 55 s.", "r²SCAN relaxation, 2 runs (6 atoms): 12 s (864 k-points, 6 steps) and 12 s (2,048 k-points, 5 steps) on 4 vCPUs (AMD EPYC).", "r²SCAN relaxation (12 atoms, 1,024 k-points, 5 steps): 14 s on 16 vCPUs (AMD EPYC).", "r²SCAN single point with band energies (6 atoms, 1,014 k-points, bands at 300 k-points): 8 s on 4 vCPUs (AMD EPYC).", "r²SCAN single point with density of states (6 atoms, 500 k-points, 4,000-point k-mesh for the density of states): 7 s on 4 vCPUs (AMD EPYC).", "r²SCAN+SOC single point with density of states (6 atoms, 500 k-points, 4,000-point k-mesh for the density of states): 7 s on 16 vCPUs (AMD EPYC).", "Together these used 27 vCPU-minutes."]}}